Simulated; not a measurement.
{"material": "amorphous SiO₂/largely crystalline HfO₂ with an oxide layer of Ho", "family": "dipole layers between amorphous silica and largely crystalline hafnia", "design": {"dopant": "Ho", "codopant": null, "share": 50}, "added_cations_1e14_per_cm2": {"Ho": 7.26}, "method": "Learned potentials made this structure. NEP89 quenched the two films, and PET-MAD relaxed them, and then, with every mass set to 25 u, melted the middle of the stack at 5000 K, held it at 3200 K for 4.5 ps, cooled it to 1400 K in 9 ps and then to 100 K, and relaxed it. r²SCAN in our DFT code at 500 eV (PAW, Γ point, dipole correction) then relaxed it for up to 12 steps, towards 0.12 eV/Å. Atoms tagged 0 stayed where the potentials put them, and those tagged 2 moved as one body. The undoped stacks' and crystalline oxides' values were calculated beforehand in our DFT code, with the same PAW files. A threshold shift is the vacuum step of a blank, which is the same stack with a layer of HfO₂, less this stack's. The learned potential is poor for open 4f shells, so it melted Y in place of Ho, and only the DFT relaxation tells the two apart. There Ho is trivalent, with its 4f electrons held in the core, so their levels are left out of the gap.", "check_against_measurements": "This method missed its check: for six elements, differences between mean shifts were 0.32 V off, where 0.25 was allowed and predicting no change gives 0.44. That supports a large change's direction, and not its size. The other quantities are unchecked. No measured shift was compared for Ho.", "limits": "There is no silicon channel, gate metal or fixed charge, and the layer was put at the interface by hand. The potentials have no explicit long-range electrostatics. PET-MAD's energies favour large dipoles more than r²SCAN's do, so it probably exaggerates differences between layers. The slab's free faces can set its gap. The melt's height is fixed by an assumed volume for each oxide, which the added thickness mostly repeats.", "note": "This is one small glass. Its step scatters from glass to glass by 0.6 to 1.2 V, depending on the layer, so only the mean of many is a prediction. A state's shares are as our DFT code divides it among the atoms, and another division would give other shares.", "caution": "Some of these results are doubtful; see the notes after them.", "zero_of_the_shifts": "The blank only adds HfO₂ to HfO₂, which should shift nothing, yet its vacuum step lies 0.26 ± 0.05 V from that of the stack with no layer, for an unknown cause. So the zero of these shifts is unsure by about that much, and those from the blank were mostly more negative than the measured ones.", "threshold_shift_of_all_cells_V": {"mean": -0.288, "standard_error": 0.065, "cells": 128, "mean_from_the_stack_with_no_layer": -0.023}, "r2SCAN": {"vacuum_step_hafnia_less_silica_eV": -1.543, "slab_gap_eV": 3.927, "highest_filled_state_shares": {"O": 0.93, "Si": 0.0, "Hf": 0.01, "Ho": 0.05}, "lowest_empty_state_shares": {"O": 0.41, "Si": 0.0, "Hf": 0.59, "Ho": 0.0}, "threshold_shift_V": -0.065, "largest_force_left_eV_per_angstrom": 0.363, "dopants": {"Ho": {"effective_coordination_number": 4.69, "oxygen_bond_angstrom": 2.221, "share_of_its_oxygens_on_Si": 0.48, "share_of_its_oxygens_on_Hf": 0.48}}, "Si_O_Si_bridges": 41, "oxygens_on_one_Si": 14, "O_O_bonds": 0}, "structure_from_the_learned_potentials": {"cell_angstrom": [10.5, 10.5, 29.0], "elements": "O O O Si O Si O Si O O O Si Si O Si O Si O O Si O O O Si Si O O O Si Si O Si O Si O Si O Si O Si O O Si O Si O O O O Si O O O O O O O O O O Si O Si O Si O O O O O Si O Hf Hf O Hf O O O O O O Hf O Hf Hf O Hf O Hf O O O O O Hf Hf Hf O O Hf O Hf O O O O Hf Hf O O O Hf O O O Hf O O Hf O O O Hf O O O O O O Hf O Hf O O O Hf O O Hf O O Hf O O Ho O Ho O O Ho O O O O O Ho O O O Ho Ho Ho Ho", "tags": "11101001101000111110100100000011100101010110010010110101001111001000111022211212212212111122111211121212112121212212112221222121211121221212122111111111111111111111", "positions_angstrom": [[2.465, 5.943, 9.987], [4.655, 1.985, 12.187], [4.509, 0.433, 9.893], [3.048, 6.274, 8.519], [5.917, 5.83, 9.954], [3.704, 4.766, 6.054], [3.866, 1.414, 7.564], [4.406, 0.576, 11.527], [0.825, 8.795, 12.289], [5.513, 8.206, 5.439], [3.842, 6.28, 14.404], [8.765, 9.824, 6.372], [5.03, 0.634, 8.381], [2.208, 0.648, 5.615], [2.215, 9.094, 11.59], [5.547, 10.049, 12.119], [5.649, 7.19, 9.118], [8.234, 6.504, 11.188], [8.33, 1.444, 9.94], [8.962, 6.721, 6.563], [3.333, 4.886, 12.297], [8.94, 5.704, 7.843], [10.147, 10.12, 5.527], [2.14, 4.987, 11.262], [7.987, 1.631, 8.358], [7.657, 6.452, 5.592], [0.04, 3.918, 9.0], [5.44, 9.821, 7.49], [5.764, 9.775, 5.882], [8.961, 4.293, 8.639], [2.958, 10.489, 12.044], [6.249, 8.627, 11.786], [1.337, 1.452, 9.076], [3.611, 1.467, 5.964], [2.461, 5.691, 5.451], [4.034, 7.586, 13.467], [8.666, 0.412, 7.562], [9.491, 0.918, 10.92], [1.766, 6.825, 7.698], [1.082, 10.327, 9.169], [6.324, 6.992, 7.636], [8.028, 4.275, 9.924], [4.408, 2.027, 16.203], [6.371, 1.542, 8.431], [6.106, 6.777, 6.031], [9.083, 0.492, 12.423], [8.414, 3.063, 7.709], [5.112, 5.533, 5.628], [3.195, 7.864, 12.097], [1.471, 6.856, 6.089], [6.132, 8.347, 10.189], [2.082, 9.32, 9.966], [4.819, 0.511, 5.287], [2.101, 9.553, 17.934], [8.879, 8.308, 6.968], [4.526, 2.561, 17.828], [3.632, 4.993, 7.674], [3.628, 3.132, 5.641], [0.753, 5.356, 12.085], [10.209, 10.229, 10.061], [8.478, 9.84, 13.39], [5.596, 7.618, 12.914], [1.202, 9.896, 6.034], [1.726, 8.403, 5.554], [7.21, 5.317, 10.882], [1.096, 9.805, 7.638], [4.09, 7.516, 8.717], [7.354, 10.024, 5.555], [6.664, 4.567, 12.179], [4.312, 3.426, 15.381], [0.844, 2.785, 9.886], [10.402, 6.494, 5.821], [4.24, 9.485, 23.279], [9.497, 9.48, 23.291], [5.387, 0.732, 23.713], [3.351, 9.47, 19.512], [1.846, 4.229, 19.978], [0.461, 2.48, 21.894], [8.995, 2.929, 14.77], [5.713, 5.984, 21.894], [5.383, 4.234, 23.708], [4.653, 5.8, 17.762], [4.236, 5.981, 23.278], [8.243, 2.48, 21.708], [5.992, 0.755, 18.365], [1.578, 0.732, 22.176], [7.117, 4.214, 20.098], [0.676, 7.725, 18.329], [1.896, 0.71, 20.003], [8.59, 6.01, 19.568], [0.464, 9.482, 21.896], [8.238, 5.983, 21.707], [4.392, 7.661, 19.577], [9.658, 4.268, 19.67], [4.411, 4.193, 19.814], [1.573, 7.73, 22.172], [5.921, 4.211, 18.481], [3.154, 2.453, 19.592], [7.126, 7.852, 19.76], [2.947, 0.736, 23.652], [0.588, 0.762, 18.256], [0.14, 7.726, 23.706], [3.263, 5.94, 19.603], [5.383, 7.732, 23.709], [7.605, 10.176, 17.856], [9.676, 0.807, 19.804], [8.201, 0.732, 23.669], [5.925, 7.536, 18.104], [4.238, 2.481, 23.281], [4.402, 0.736, 19.686], [2.986, 5.978, 21.689], [9.466, 6.056, 14.28], [1.574, 4.23, 22.174], [2.992, 9.493, 21.691], [7.148, 2.573, 18.1], [5.718, 9.485, 21.899], [8.56, 2.515, 19.612], [7.17, 5.798, 18.092], [2.944, 4.233, 23.647], [9.495, 2.477, 23.291], [0.458, 5.979, 21.891], [9.87, 6.108, 17.85], [8.198, 7.732, 23.664], [6.828, 4.232, 22.19], [0.14, 4.229, 23.708], [7.114, 0.774, 20.089], [2.991, 2.48, 21.69], [0.246, 0.57, 16.245], [2.944, 7.734, 23.641], [9.669, 7.682, 19.869], [8.577, 9.536, 19.57], [9.796, 2.481, 17.881], [9.492, 5.978, 23.29], [6.752, 7.925, 16.306], [8.197, 4.231, 23.664], [8.247, 9.49, 21.708], [0.593, 4.202, 18.085], [0.144, 0.729, 23.711], [1.924, 7.738, 19.996], [6.833, 0.733, 22.193], [4.992, 9.455, 17.834], [5.717, 2.482, 21.9], [6.828, 7.733, 22.191], [2.005, 5.92, 18.032], [7.534, 10.473, 14.539], [5.645, 9.643, 15.426], [9.48, 8.84, 14.176], [8.606, 1.441, 16.058], [2.084, 3.498, 10.574], [10.056, 9.41, 18.193], [9.115, 7.411, 15.815], [3.404, 0.832, 15.883], [3.773, 8.818, 14.548], [1.836, 2.497, 18.088], [0.771, 7.876, 16.275], [10.456, 2.21, 11.146], [10.455, 4.201, 14.102], [5.89, 1.254, 16.215], [7.786, 8.816, 12.307], [1.09, 4.368, 16.049], [3.101, 5.275, 16.073], [4.929, 3.862, 13.072], [9.84, 7.18, 12.379], [1.817, 9.704, 15.577]]}, "structure_after_r2SCAN": {"cell_angstrom": [10.5, 10.5, 29.0], "elements": "O O O Si O Si O Si O O O Si Si O Si O Si O O Si O O O Si Si O O O Si Si O Si O Si O Si O Si O Si O O Si O Si O O O O Si O O O O O O O O O O Si O Si O Si O O O O O Si O Hf Hf O Hf O O O O O O Hf O Hf Hf O Hf O Hf O O O O O Hf Hf Hf O O Hf O Hf O O O O Hf Hf O O O Hf O O O Hf O O Hf O O O Hf O O O O O O Hf O Hf O O O Hf O O Hf O O Hf O O Ho O Ho O O Ho O O O O O Ho O O O Ho Ho Ho Ho", "tags": "11101001101000111110100100000011100101010110010010110101001111001000111022211212212212111122111211121212112121212212112221222121211121221212122111111111111111111111", "positions_angstrom": [[2.622, 5.987, 10.05], [4.672, 2.182, 11.915], [4.462, 0.413, 9.849], [3.048, 6.274, 8.519], [5.894, 5.956, 9.996], [3.704, 4.766, 6.054], [3.866, 1.414, 7.564], [4.478, 0.711, 11.441], [1.305, 8.728, 12.486], [5.513, 8.206, 5.439], [4.42, 6.178, 13.723], [8.765, 9.824, 6.372], [5.03, 0.634, 8.381], [2.208, 0.648, 5.615], [2.508, 9.11, 11.498], [5.695, 10.271, 12.002], [5.649, 7.268, 9.079], [8.227, 6.723, 11.005], [8.427, 1.505, 9.932], [8.962, 6.721, 6.563], [2.714, 4.712, 12.59], [8.94, 5.704, 7.843], [10.147, 10.12, 5.527], [2.024, 4.962, 11.148], [7.987, 1.631, 8.358], [7.657, 6.452, 5.592], [0.04, 3.918, 9.0], [5.44, 9.821, 7.49], [5.764, 9.775, 5.882], [8.961, 4.293, 8.639], [3.098, 10.547, 12.037], [6.475, 8.922, 11.488], [1.407, 1.474, 8.977], [3.611, 1.467, 5.964], [2.461, 5.691, 5.451], [4.451, 7.626, 13.087], [8.666, 0.412, 7.562], [9.644, 1.034, 10.874], [1.766, 6.825, 7.698], [1.155, 10.36, 9.136], [6.324, 6.992, 7.636], [8.038, 4.356, 9.928], [4.489, 2.076, 15.529], [6.371, 1.542, 8.431], [6.106, 6.777, 6.031], [9.478, 0.651, 12.421], [8.414, 3.063, 7.709], [5.112, 5.533, 5.628], [3.677, 7.963, 11.684], [1.471, 6.856, 6.089], [6.18, 8.539, 9.959], [2.152, 9.354, 9.933], [4.819, 0.511, 5.287], [2.251, 9.621, 17.171], [8.879, 8.308, 6.968], [4.688, 2.591, 17.151], [3.632, 4.993, 7.674], [3.628, 3.132, 5.641], [0.505, 5.369, 11.51], [10.322, 10.283, 10.073], [8.654, 9.93, 13.054], [6.025, 7.932, 12.717], [1.202, 9.896, 6.034], [1.726, 8.403, 5.554], [7.26, 5.476, 10.833], [1.096, 9.805, 7.638], [4.09, 7.516, 8.717], [7.354, 10.024, 5.555], [6.719, 4.761, 12.136], [4.361, 3.539, 14.824], [0.96, 2.824, 9.76], [10.402, 6.494, 5.821], [4.464, 9.592, 22.5], [9.721, 9.587, 22.512], [5.611, 0.839, 22.934], [3.537, 9.562, 18.733], [2.051, 4.327, 19.208], [0.685, 2.587, 21.115], [9.015, 3.101, 14.252], [5.937, 6.091, 21.115], [5.607, 4.342, 22.929], [4.812, 5.892, 16.999], [4.46, 6.088, 22.499], [8.467, 2.587, 20.929], [6.149, 0.862, 17.666], [1.802, 0.839, 21.397], [7.303, 4.322, 19.307], [0.879, 7.838, 17.559], [2.093, 0.8, 19.224], [8.776, 6.104, 18.808], [0.688, 9.588, 21.117], [8.462, 6.09, 20.928], [4.578, 7.747, 18.847], [9.848, 4.358, 18.942], [4.618, 4.291, 19.045], [1.797, 7.838, 21.393], [6.095, 4.306, 17.688], [3.338, 2.534, 18.828], [7.318, 7.924, 19.026], [3.171, 0.844, 22.873], [0.791, 0.822, 17.439], [0.364, 7.833, 22.927], [3.464, 6.027, 18.812], [5.607, 7.839, 22.93], [7.744, 10.271, 17.128], [9.878, 0.886, 19.003], [8.425, 0.839, 22.89], [6.086, 7.601, 17.386], [4.462, 2.588, 22.502], [4.594, 0.821, 18.999], [3.21, 6.085, 20.91], [9.595, 6.066, 13.737], [1.798, 4.337, 21.395], [3.216, 9.6, 20.912], [7.342, 2.665, 17.32], [5.942, 9.592, 21.12], [8.757, 2.605, 18.842], [7.369, 5.898, 17.307], [3.168, 4.34, 22.868], [9.719, 2.584, 22.512], [0.682, 6.086, 21.112], [10.054, 6.174, 17.126], [8.422, 7.839, 22.885], [7.052, 4.339, 21.411], [0.364, 4.336, 22.93], [7.324, 0.906, 19.337], [3.215, 2.586, 20.911], [0.373, 0.643, 15.461], [3.168, 7.841, 22.862], [9.863, 7.78, 19.095], [8.77, 9.631, 18.786], [9.992, 2.573, 17.142], [9.716, 6.085, 22.511], [6.912, 8.03, 15.639], [8.421, 4.338, 22.885], [8.471, 9.596, 20.929], [0.774, 4.276, 17.372], [0.368, 0.836, 22.932], [2.125, 7.834, 19.227], [7.057, 0.84, 21.414], [5.15, 9.559, 17.145], [5.941, 2.589, 21.121], [7.052, 7.84, 21.412], [2.188, 6.005, 17.251], [7.661, 10.534, 14.127], [5.754, 9.749, 14.852], [9.501, 8.759, 13.716], [8.689, 1.556, 15.453], [2.249, 3.552, 10.337], [10.208, 9.483, 17.386], [9.138, 7.315, 15.298], [3.528, 0.87, 15.139], [3.927, 8.65, 14.233], [2.028, 2.578, 17.32], [0.927, 7.888, 15.522], [10.627, 2.318, 11.074], [10.537, 4.184, 13.49], [5.991, 1.368, 15.514], [8.031, 9.267, 11.704], [1.197, 4.427, 15.358], [3.115, 5.407, 15.255], [4.867, 4.095, 12.718], [9.983, 7.273, 12.011], [1.831, 9.688, 14.654]]}, "notes_on_the_results": {"known_limit": "Where our DFT code holds a lanthanide's 4f shell in the core, it uses pslibrary's PAW files with an added f projector. That projector was set by agreement with VASP, so a repeat in VASP isn't wholly independent. "}, "run_times": ["melt and quench of 2 cells with the learned potential PET-MAD, 64 runs (164 atoms): 2,412 to 5,199 s each on 4 vCPUs (AMD EPYC, Intel Xeon).", "r²SCAN relaxation in our DFT code, 128 runs (164 atoms): 117 to 1,041 s each on 16 vCPUs (AMD EPYC, Intel Xeon).", "HSE06 single point in our DFT code, 4 runs (164 atoms): 493 to 879 s each on 16 vCPUs (AMD EPYC, Intel Xeon)."]}